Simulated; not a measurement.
{"formula": "CdS", "space_group": "P6_3mc", "property": "a dopant's or impurity's charge states, levels and formation energy", "of": {"defect": "I on S's site"}, "series": ["Guests on S's site in CdS (P6_3mc)", "I on S's site in different crystals"], "results": {"r²SCAN+rVV10": {"method": {"name": "r²SCAN+rVV10 supercell at one k-point, searched from several starting structures in PBEsol, corrected for its size, and set against HSE06's band edges, with the energies of the states that are stable or nearly so from a larger supercell of 96 atoms", "program": "VASP 6.6.1 for the supercells and the alignment of the band edges, and our DFT code for the host's permittivities, gap in HSE06 and competing phases, with our own scripts for the search, the relaxations and the size correction", "known_error": "As it's run here, 16 levels of single donors were 0.12 eV from measured ones on average, or 39% of their mean depth. It gave no value for 4 more, which may be the harder ones. The tests of the method as it's run here weren't blind: the calculation, and our rules for which values count, were refined after results on those cases had been seen, though nothing was fitted to them. With earlier builds and no larger supercell, a blind test missed our pass mark on 20 donors, whose depths were 0.15 eV from measured ones on average (75% of the mean depth). Formation energies were checked only for 8 interstitial 3d metals in Si, and were 0.43 eV (16%) from measured ones on average, and mostly too low.", "formation_energies": "They are VASP's, all lowered by 0.03 eV, which is our DFT code's difference from it on single points at a charge of +1, each with its own elements. That is because VASP's PAW files here are lighter."}, "values": {"host_band_gap_in_HSE06_eV": 2.23, "stable_charges": [1, 0], "transition_levels": [{"charges": "+1/0", "rests_on": "a hydrogen-like model with r²SCAN's band mass", "above_valence_band_eV": 2.2, "below_conduction_band_eV": 0.03, "kind": "shallow donor"}], "formation_energy_with_fermi_level_at_valence_band_top_eV": {"+1": -1.34, "0": 0.85}, "formation_energy_with_fermi_level_in_mid_gap_eV": -0.23, "growth_for_these_energies": {"favours_the_defect": "most", "chemical_potentials_from_elements_at_0_K_eV": {"I": -1.06, "S": -1.57}, "in_equilibrium_with": ["elemental Cd", "I₂ gas at 1000 K and 1 bar"]}}, "bader_charges": {"method": "Bader's partition of r²SCAN+rVV10's density in our DFT code, on VASP's structures and spins, in units of e. They are usually much smaller than formal charges.", "by_the_cell's_charge": {"+1": {"guest": -0.44, "atom_that_it_replaces": -0.94, "nearest_neighbours": [{"element": "Cd", "count": 4, "mean_charge": 0.92, "in_the_perfect_crystal": 0.94}]}}}, "second_code": {"method": "Our DFT code repeated the stable states in r²SCAN+rVV10 as single points on VASP's structures and spins, with its own PAW files and its own energies of the elements. It then searched each for a lower electronic state, with the spin free and the atoms held. The structures, the band edges, any change in a larger supercell and any hydrogen-like estimate are taken from the first calculation, so those aren't checked.", "formation_energy_from_the_elements_in_mid_gap": {"VASP_eV": 0.31, "dft_eV": 0.28, "difference_as_percent": -8.1}, "search_by_charge": {"+1": "It found no state more than 0.05 eV lower."}}}, "HSE06": {"method": {"name": "HSE06 supercell at one k-point, with the atoms relaxed from where r²SCAN+rVV10 left them after a search in PBEsol, and corrected for its size, with r²SCAN+rVV10's changes of energy in a larger supercell of 96 atoms", "program": "Our DFT code, after the semilocal runs in VASP 6.6.1, with our own scripts for the search, the relaxations and the size correction", "known_error": "As it's run here, 19 levels of single donors were 0.10 eV from measured ones on average, or 32% of their mean depth. It gave no value for 1 more, which may be the harder ones. The tests of the method as it's run here weren't blind: the calculation, and our rules for which values count, were refined after results on those cases had been seen, though nothing was fitted to them. With an earlier build of VASP, no larger supercell and the atoms held, a blind test missed our pass mark on 20 donors, whose depths were 0.13 eV from measured ones on average (59% of the mean depth)."}, "values": {"host_band_gap_eV": 2.23, "stable_charges": [1, 0], "transition_levels": [{"charges": "+1/0", "rests_on": "a hydrogen-like model with r²SCAN's band mass", "above_valence_band_eV": 2.2, "below_conduction_band_eV": 0.03, "kind": "shallow donor"}]}}, "DD-RSH-CAM": {"method": {"name": "DD-RSH-CAM supercell at one k-point, with the atoms relaxed from where r²SCAN+rVV10 left them after a search in PBEsol, and corrected for its size, with r²SCAN+rVV10's changes of energy in a larger supercell of 96 atoms", "program": "Our DFT code, after the semilocal runs in VASP 6.6.1, with our own scripts for the search, the relaxations and the size correction", "known_error": "As it's run here, 20 levels of single donors were 0.15 eV from measured ones on average, or 50% of their mean depth, and mostly too deep. The tests of the method as it's run here weren't blind: the calculation, and our rules for which values count, were refined after results on those cases had been seen, though nothing was fitted to them. With an earlier build of VASP, no larger supercell and the atoms held, a blind test missed our pass mark on 17 donors, whose depths were 0.19 eV from measured ones on average (79% of the mean depth)."}, "values": {"host_band_gap_eV": 2.81, "stable_charges": [1, 0], "transition_levels": [{"charges": "+1/0", "rests_on": "a hydrogen-like model with r²SCAN's band mass", "above_valence_band_eV": 2.78, "below_conduction_band_eV": 0.03, "kind": "shallow donor"}]}}}, "agreement": "The functionals r²SCAN+rVV10, HSE06 and DD-RSH-CAM agree that this defect can turn positive (a donor level), and that it is stable at a charge of +1 and 0. A level counts here however deep it is, and needn't dope the crystal. The one level that can be compared is (+1/0): r²SCAN+rVV10, HSE06 and DD-RSH-CAM make it shallow by the same hydrogen-like model, and differ by under 1% of the gap. These results aren't independent: the hybrids start from r²SCAN+rVV10's structures and spins, or from each other's, and try no other charge, and r²SCAN+rVV10 takes HSE06's band edges.", "formation_energy_from_the_elements_in_mid_gap": {"about": "The guest comes from its element at 0 K, and any atom that it replaces returns to its own, so no compound limits their chemical potentials. The Fermi level is in the middle of HSE06's gap, and each method has its own lowest charge there. The elements have r²SCAN's structures and magnetic orders in each method, but for weak moments and moves worth under 0.05 eV, and any change that r²SCAN found in a larger supercell is added in each. Unless it's noted otherwise, the r²SCAN and rev-vdW-DF2 values are VASP's, shifted by our DFT code's difference from it on single points in r²SCAN. The HSE06 value comes from the same code and supercells as its levels, with no dispersion forces. The rev-vdW-DF2 value comes from single points in VASP on r²SCAN's structures and spins, at each charge within 0.5 eV of the lowest in r²SCAN. HSE06's and rev-vdW-DF2's formation energies haven't been checked against measurements.", "r²SCAN+rVV10": {"program": "VASP, shifted towards our DFT code", "charge": 1, "energy_eV": 0.28}, "HSE06": {"program": "our DFT code", "charge": 1, "energy_eV": 0.29, "by_charge_with_fermi_level_at_valence_band_top_eV": {"+1": -0.83}}, "rev-vdW-DF2": {"program": "VASP, shifted towards our DFT code", "charge": 1, "energy_eV": 0.37}, "agreement": {"on_the_sign": "they agree", "spread_eV": 0.09, "spread_as_percent_of_the_mean_size": 29}}, "explaining_quantities": {"about": "These are for the first supercell, and the charges that came out stable, except those whose energy is only an estimate. Each functional relaxes from the last one's structure, and stops once it's predicted to gain under 8 meV more (16 in r²SCAN, after its first step), so distances may be a few hundredths of an Å off its own minimum, or still the last one's. One k-point can split bonds that should be equal, by as much as 6% for a soft centre in a narrow gap, and so a splitting of that size doesn't show a real distortion. A guest's move off its site may be false too. Orbitals are Kohn–Sham ones at the supercell's one k-point, which misses the band edges, and count from that functional's own valence-band top with no correction for the cell's charge, so they aren't transition levels. The nearest atoms needn't all be bonded.", "host_band_edges_on_r²SCAN+rVV10's_structure_with_the_mean_potentials_aligned": {"r²SCAN+rVV10": {"valence_band_top_eV": 0.0, "conduction_band_bottom_eV": 1.6}, "HSE06": {"valence_band_top_eV": -0.38, "conduction_band_bottom_eV": 1.85}}, "host_static_permittivity_in_r²SCAN_principal_values": [8.5, 8.5, 9.1], "r²SCAN+rVV10": {"moments_and_shares": "within VASP's atomic spheres", "nearest_atoms_of_the_replaced_atom_Å": {"Cd": [2.53, 2.53, 2.53, 2.54]}, "by_charge": {"+1": {"no_atom_moved_in_this_functional": true, "nearest_atoms_Å": {"Cd": [2.92, 2.93, 2.94, 2.95]}, "guest_off_its_site_Å": 0.04, "largest_move_of_a_host_atom_Å": 0.44, "the_cell's_moment_μB": 0, "highest_filled_orbital": {"eV": -0.23, "percent_on_the_guest": 1}, "lowest_empty_orbital": {"eV": 2.5, "percent_on_the_guest": 2}}}}, "HSE06": {"moments_and_shares": "Hirshfeld's and Voronoi's, in our DFT code", "nearest_atoms_of_the_replaced_atom_Å": {"Cd": [2.53, 2.53, 2.53, 2.54]}, "by_charge": {"+1": {"no_atom_moved_in_this_functional": true, "nearest_atoms_Å": {"Cd": [2.92, 2.93, 2.94, 2.95]}, "guest_off_its_site_Å": 0.04, "largest_move_of_a_host_atom_Å": 0.44, "the_cell's_moment_μB": 0, "highest_filled_orbital": {"eV": -0.25, "percent_on_the_guest": 1}, "lowest_empty_orbital": {"eV": 3.13, "percent_on_the_guest": 2}}}}, "DD-RSH-CAM": {"moments_and_shares": "Hirshfeld's and Voronoi's, in our DFT code", "nearest_atoms_of_the_replaced_atom_Å": {"Cd": [2.53, 2.53, 2.53, 2.54]}, "by_charge": {"+1": {"no_atom_moved_in_this_functional": true, "nearest_atoms_Å": {"Cd": [2.92, 2.93, 2.94, 2.95]}, "guest_off_its_site_Å": 0.04, "largest_move_of_a_host_atom_Å": 0.44, "the_cell's_moment_μB": 0, "highest_filled_orbital": {"eV": -0.26, "percent_on_the_guest": 1}, "lowest_empty_orbital": {"eV": 3.76, "percent_on_the_guest": 2}}}}}, "structure": {"host": {"relaxed_in": "r²SCAN+rVV10", "relaxed_by": "our DFT code", "cell": {"a": 4.144, "c": 6.736}, "sites": [["Cd", "2b", "1/3", "2/3", 0], ["S", "2b", "1/3", "2/3", 0.3768]], "starting_structure": "a measured one from the Crystallography Open Database"}, "defect_in_r²SCAN+rVV10": {"supercell_vectors_Å": [[8.287, 0.0, -6.736], [-4.144, 7.177, -6.736], [4.144, 7.177, 6.736]], "the_16_nearest_atoms_from_the_guest_by_charge_Å": {"+1": [["Cd", 0.0, 2.75, 0.98], ["Cd", -2.39, -1.37, 0.98], ["Cd", 2.39, -1.38, 0.99], ["Cd", -0.03, -0.01, -2.95], ["S", 2.09, -1.23, -3.39], ["S", -0.03, 2.43, -3.39], ["S", 2.07, -3.63, 0.0], ["Cd", -0.03, -0.01, 4.18], ["S", 2.11, 3.61, 0.0], ["S", -4.19, 0.03, -0.01], ["S", 4.2, 0.02, 0.04], ["S", -2.09, -3.64, 0.04], ["S", -2.14, -1.24, -3.39], ["S", 2.07, -1.22, 3.45], ["S", -0.03, 2.41, 3.45], ["S", -2.12, 3.63, 0.04]]}}}, "notes": {"on all the methods": ["Charges from +1 to −1 were calculated, in a supercell of 48 atoms whose images lie 10.7 Å apart. There, at one mean-value k-point, away from Γ, VASP relaxed 24 defect structures with PBEsol, and then, with r²SCAN+rVV10, the best at each charge that the defect held. A relaxation stops, often at its first step in the second functional, once it is predicted to gain under 4 meV more in the first or 8 meV in the second (16 after its first step), and that gain is counted. One that runs out of steps may have up to 50 meV left. The size correction (after Kumagai and Oba) uses a static permittivity of 8.5 to 9.1 by axis. Of the structures in PBEsol, 12 began from random distortions, at a charge of +1. Where PBEsol left other forms near the best there, the lowest few were relaxed in r²SCAN+rVV10 too. Last, one in PBEsol began from the best structure of a nearby charge. That stage found no clearly lower state that is counted. Since the first supercell's size can decide between close structures, one more of them, at a charge of +1, was relaxed in r²SCAN+rVV10 in a larger one too. No clearly lower state came of that.", "At a charge of +1, it has 4 Cd at 2.93 Å, where S had 4 Cd at 2.53 Å.", "At a charge of −1 the extra electrons spread widely from each of the search's usual starting structures that settled in PBEsol, whose conduction band lies too low. So four distorted starting structures were relaxed again at a k-point where that band lies 0.78 eV higher. The lowest structure that kept those electrons localised was relaxed in r²SCAN+rVV10 at the usual k-point, and kept them there too.", "Only the nearest neighbours are listed, so longer bonds may be left out.", "Every value leaves out spin–orbit coupling, which in r²SCAN+rVV10 hardly changes the host's gap.", "The host was relaxed with its symmetry kept. On a coarser k-mesh that both codes took, VASP's gap with the supercell's PAW files differs from our DFT code's in HSE06 by −0.007 eV (−0.3%), and in DD-RSH-CAM by +0.011 eV (+0.4%).", "DD-RSH-CAM's share of exact exchange comes from the electronic permittivity in r²SCAN, and wasn't made self-consistent. Fitted to the screening in the random-phase approximation on r²SCAN's bands, its inverse range is 1.25 Å⁻¹.", "The search can still miss a lower structure. In 91 settled defects of a random sample, twelve further random starting structures at each charge that they held lowered the least energy at some Fermi level by over 0.1 eV in 11, in r²SCAN's first supercell. The median of those falls was 0.4 eV (17% of the gap), and the largest 1.9 eV. Counting unstable charges too, 27 of 424 states fell by over 0.1 eV. This record's values include no such further random structures.", "To scale any error here, 0.1 eV is 4.5% of this crystal's gap in HSE06. The tests and other runs of ours that the methods' notes cite mostly used earlier builds of the programs."], "on r²SCAN+rVV10": ["Aligned by the mean electrostatic potential, HSE06's valence-band top lies 0.38 eV below r²SCAN+rVV10's, and its conduction-band bottom 0.26 eV above r²SCAN+rVV10's, whose gap is 1.60 eV with the supercell's settings. Unless it is said below, a deep level stays put while those edges move, so its depth changes by that edge's shift.", "With r²SCAN+rVV10, VASP also relaxed the states that are stable or nearly so in a larger supercell, of 96 atoms whose images lie 13.5 Å apart, and corrected them likewise. That changed their energies by −0.02 eV at +1. The results include those changes, while the structures are the first cell's. Any other charge takes the change of the nearest one that was repeated. Counting from the valence-band top, the first cell alone gave (+1/0) shallow, about 0.03 eV from the conduction-band bottom by a hydrogen-like model.", "The level (+1/0) is shallow: no deeper state of its electron was found by a search that began in PBEsol, and a hydrogen-like model with a calculated band mass of 0.17 free-electron masses binds it by roughly 0.03 eV.", "With the Fermi level at the valence-band top, the formation energy is 4.55 eV at a charge of −1. By these runs that charge is never stable, and in a larger cell the defect may not keep it.", "I₂ is taken as no richer than at 1000 K and 1 bar, and all else is at 0 K. With the Fermi level less than 1.34 eV above the valence-band top its energy is below zero, so it would form until it had pushed the Fermi level back.", "The supercell's shape and volume were held, and the strain around this I reaches its images, so the formation energies may be too high or too low.", "The chemical potentials rest on energies at 0 K in r²SCAN+rVV10, by our DFT code, of the elements, the host and any competing phases, each relaxed within its symmetry and searched for lower magnetic states in small cells. Those phases were picked from lists of known and predicted crystals by earlier calculations and learned potentials' estimates, so one may have been missed. Unmeasured cells that seem to be only the host with a little of the guest weren't counted."], "on HSE06": ["Our DFT code then relaxed the perfect cell and three of the defect's structures in HSE06, on the same lattice but without dispersion forces. The perfect cell's atoms hardly moved. The valence-band top and the gap of 2.23 eV are HSE06's by our DFT code for the crystal's own cell, whose atoms were relaxed likewise, but on a k-mesh and with its symmetry kept. That hardly changed the gap.", "At each structure's end our DFT code searched for a lower electronic state, with the net spin free. The atoms were held in that search, so it can miss a state that is lower only once they have moved. For the states that count it found none more than 0.03 eV lower.", "With r²SCAN+rVV10, VASP also relaxed the states that are stable or nearly so in a larger supercell, of 96 atoms whose images lie 13.5 Å apart, and corrected them likewise. That changed their energies by −0.02 eV at +1. HSE06 wasn't run in that cell, and its energies at those charges are given the same changes. Any other charge takes the change of the nearest one that was repeated.", "As the Fermi level rises through the gap, the defect's charge goes from +1 to 0. (+1/0) is shallow: no deeper state of its electron was found, and a hydrogen-like model with a calculated band mass of 0.17 free-electron masses binds it by roughly 0.03 eV. No negative state was found to be stable in the gap.", "Counting from the valence-band top, the study from r²SCAN+rVV10's energies, in the same gap, has (+1/0) shallow, about 0.03 eV from the conduction-band bottom by a hydrogen-like model.", "In HSE06 some of the charge is in a band at a charge of 0, so that state is left out.", "The defect's own relaxation in HSE06 gained 0.00 eV at +1 and 0.02 eV at −1.", "These further numbers aren't settled. A state at a charge of 0 isn't counted, since some of the charge is in a band. If it is counted, then by HSE06's own states, at +1, 0 and −1, (+1/0) lies 0.65 eV inside the conduction band. The energy of so spread an electron depends on the cell. At its one k-point, the perfect crystal's lowest empty level lies 0.93 eV above the conduction-band bottom, and the electron gains up to 0.11 eV by exchange with itself.", "A shallow level's depth isn't the hybrid's own, since the model takes the mass and permittivity that the study in r²SCAN used."], "on DD-RSH-CAM": ["Our DFT code then relaxed the perfect cell and three of the defect's structures in DD-RSH-CAM, on the same lattice but without dispersion forces. The perfect cell's atoms hardly moved. The valence-band top and the gap of 2.81 eV are DD-RSH-CAM's by our DFT code for the crystal's own cell, whose atoms were relaxed likewise, but on a k-mesh and with its symmetry kept. That hardly changed the gap. DD-RSH-CAM's share of exact exchange falls from 100% at short range to 18% at long range, which is the inverse of the crystal's electronic permittivity, and is half way between at 0.4 Å.", "At each structure's end our DFT code searched for a lower electronic state, with the net spin free. The atoms were held in that search, so it can miss a state that is lower only once they have moved. For the states that count it found none more than 0.03 eV lower.", "With r²SCAN+rVV10, VASP also relaxed the states that are stable or nearly so in a larger supercell, of 96 atoms whose images lie 13.5 Å apart, and corrected them likewise. That changed their energies by −0.02 eV at +1. DD-RSH-CAM wasn't run in that cell, and its energies at those charges are given the same changes. Any other charge takes the change of the nearest one that was repeated.", "As the Fermi level rises through the gap, the defect's charge goes from +1 to 0. (+1/0) is shallow: no deeper state of its electron was found, and a hydrogen-like model with a calculated band mass of 0.17 free-electron masses binds it by roughly 0.03 eV. No negative state was found to be stable in the gap.", "Counting from the valence-band top, the study from r²SCAN+rVV10's energies, in HSE06's gap of 2.2 eV, has (+1/0) shallow, about 0.03 eV from the conduction-band bottom by a hydrogen-like model.", "In DD-RSH-CAM some of the charge is in a band at a charge of 0, so that state is left out.", "The defect's own relaxation in DD-RSH-CAM gained 0.00 eV at +1 and 0.02 eV at −1.", "These further numbers aren't settled. A state at a charge of 0 isn't counted, since some of the charge is in a band. If it is counted, then by DD-RSH-CAM's own states, at +1, 0 and −1, (+1/0) lies 0.48 eV inside the conduction band. The energy of so spread an electron depends on the cell. At its one k-point, the perfect crystal's lowest empty level lies 0.98 eV above the conduction-band bottom, and the electron gains up to 0.31 eV by exchange with itself.", "A shallow level's depth isn't the hybrid's own, since the model takes the mass and permittivity that the study in r²SCAN used."]}, "run_times": ["HSE06 single point, with a search for lower states, in our DFT code (48 atoms): 164 s on 8 vCPUs (AMD EPYC).", "HSE06 relaxation, with a search for lower states, in our DFT code, 4 runs (48 atoms): 53 to 220 s each on 8 vCPUs (AMD EPYC).", "HSE06 band edges of the host in our DFT code (4 atoms): 5 s on 16 vCPUs (AMD EPYC).", "HSE06 relaxation of the host's own cell in our DFT code (4 atoms): 7 s on 8 vCPUs (AMD EPYC).", "DD-RSH-CAM single point, with a search for lower states, in our DFT code (48 atoms): 169 s on 8 vCPUs (AMD EPYC).", "DD-RSH-CAM relaxation, with a search for lower states, in our DFT code, 4 runs (48 atoms): 79 to 273 s each on 8 vCPUs (AMD EPYC).", "DD-RSH-CAM band edges of the host in our DFT code (4 atoms): 6 s on 16 vCPUs (AMD EPYC).", "DD-RSH-CAM relaxation of the host's own cell in our DFT code (4 atoms): 24 s on 8 vCPUs (Intel Xeon).", "HSE06 single point of a reference in our DFT code, 2 runs (4 to 32 atoms): 17 to 44 s each on 8 vCPUs (AMD EPYC).", "r²SCAN+rVV10 single point, with a search for lower states, in our DFT code, 2 runs (48 atoms): 30 to 38 s each on 8 vCPUs (AMD EPYC).", "r²SCAN+rVV10 single point of a reference in our DFT code, 2 runs (4 to 32 atoms): 6 to 7 s each on 8 vCPUs (AMD EPYC, Intel Xeon)."]}